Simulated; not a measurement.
{"formula": "Nb3Fe8Sn", "space_group": "P3m1", "property": "Bader charges", "method": {"name": "r²SCAN, with Bader's analysis of the density", "program": "our DFT code", "known_error": "In our tests on over 100 crystals, our DFT code's and VASP's mean charges of an element differed by 0.01 e in the median, and by about 0.3 e at most, in perchlorates, where our DFT code's match a calculation with all the electrons."}, "notes": ["Sites are numbered by element in the order of the structure's list, and are given only where an element's atoms differ by 0.05 e or more.", "A Bader charge is not an oxidation state: in a salt it's usually smaller, and in an alloy it also counts how the atoms share the space.", "Our own script averages the atoms' charges, and gives any maximum of the density on a bond between two like atoms of a non-metal or metalloid to those atoms.", "Electrons between the atoms, as in an electride, count as an atom's unless the density has a maximum there.", "The values leave out spin–orbit coupling.", "The remaining notes are on the crystal's structure and ground state.", "r²SCAN puts the magnetic metals Cr, Fe and Co too low in energy beside many of their compounds, so one that has been made can seem unstable, most of all where that element is among its competing phases.", "r²SCAN can give a metal moments that are too large, or that the real one lacks, and can choose the wrong order."], "caution": "The crystal's structure or ground state is in some doubt; see the notes after the results.", "values": {"mean_charges_e": {"Nb": 0.88, "Fe": -0.32, "Sn": -0.11}, "charges_of_unlike_sites_e": {"Fe1": -0.37, "Fe2": -0.25, "Fe3": -0.36, "Fe4": -0.28}, "mean_basin_volumes_Å3": {"Nb": 15.0, "Fe": 12.8, "Sn": 18.8}}, "structure": {"cell": {"a": 4.905, "c": 7.969}, "sites": [["Nb", "1a", 0, 0, 0], ["Nb", "1a", 0, 0, 0.3786], ["Nb", "1b", "1/3", "2/3", 0.4925], ["Fe", "1c", "2/3", "1/3", 0.4358], ["Fe", "1c", "2/3", "1/3", 0.9361], ["Fe", "3d", 0.4978, 0.5022, 0.1891], ["Fe", "3d", 0.8348, 0.1652, 0.6827], ["Sn", "1b", "1/3", "2/3", 0.8737]], "relaxed_in": "r²SCAN", "starting_structure": "a calculated one, made by putting other elements into a structure from the Materials Project or the Crystallography Open Database and relaxing it with the learned potential PET-OMat"}, "ground_state": {"method": "r²SCAN", "program": "our DFT code", "energy_above_hull_meV_per_atom": 53, "magnetic_order": "ferrimagnetic", "kind_of_order_is_decided_in_this_method": false}, "notes_on_the_results": {"notes": ["The remaining notes are on the crystal's structure and ground state.", "The magnetic order is undecided, since the lowest states are too close to rank with confidence."]}, "run_times": {"this_property": ["Our DFT code, r²SCAN single point with Bader charges (12 atoms, 800 k-points, spin-polarised): 70 s on 16 vCPUs (AMD EPYC)."]}}